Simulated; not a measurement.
{"material": "amorphous Al₂O₃", "defect": "interstitial H", "method": "These results are calculated by density functional theory, in the hybrid HSE06 unless a key names another functional. The film is modelled by 6 periodic cells, with no surface, which were chosen from 8 for a low energy and a wide gap. First the learned potential PET-MAD-S 1.6 quenched them from the melt at about 60 K/ps, with springs to keep hot anions from pairing. r²SCAN then aged each by keeping whichever of over 100 local disturbances lowered it, and r²SCAN+rVV10 relaxed it to zero stress. Plain r²SCAN then relaxed its atoms once more. Each site is a random hollow of a cell. The film only relaxes about the defect, and isn't melted or annealed with it, so an impurity that was there during growth may be bonded otherwise. The search can move the defect by a bond or more, and to another place at each charge. Our plane-wave PAW DFT code relaxed each charge at fixed volume and spin, first in r²SCAN (500 eV) from distorted starts and from the neighbouring charges' structures, and then in HSE06 (450 eV) from the best of those, at the k-point (¼, ¼, ¼), with Γ too for the band edges. Spin–orbit coupling and zero-point motion are left out. Charged cells have Kumagai and Oba's correction, and vertical levels that of Gake et al., both in our own code, with the film's dielectric constants from perturbation theory in r²SCAN, at Γ in one to three of its cells.", "known_error": "In our tests, mostly on vacancies, H and main-group guests in oxides and nitrides, a site's thermodynamic level in HSE06 moved by 0.05 eV in VASP at the same structures (root mean square), by 0.2 in a cell four times as large, and by 0.2 with 60% more starts, which moved a mean of six sites by 0.1. Most hardly moved, and a few by 1 eV or more. Those starts moved HSE06's vertical levels by 0.4 eV, and formation energies in both HSE06 and r²SCAN by 0.2, apart from two sites in Si₃N₄. Where we compared them, HSE06's gaps of such cells lay from about 1.5 eV under measured ones (SiO₂ and AlN) to about 1 over (Nb₂O₅), so whether a level near an edge is in a real film's gap isn't settled.", "check_against_measurements": "In HSE06, eleven vertical levels in amorphous oxides were 0.9 eV from measured absorption, photoemission and detrapping energies (root mean square), which misses our bar of 0.6, though an absorption also has the attraction that these leave out. The error in a change was 1.2 eV, against 2.1 for predicting none. HSE06's thermodynamic levels in two silicate glasses failed against redox potentials in melts: under 80% of pairs were in order, and changes were worse than predicting none. A melt compensates each charge and these cells don't, and the errors follow the defect's charge, by about 1 eV for each unit.", "definitions": "A level is the Fermi level at which two relaxed charges are equal in energy, whatever barrier lies between them. A vertical level keeps the atoms of its first charge, and has no attraction between electron and hole. Each method's edges are its own highest filled and lowest empty levels of the same cell with nothing added. They can be tail states, and they and the film's own traps can lie on the miscoordinated atoms that a fast quench leaves. U is the level at which a charge gains an electron less that at which it loses one. It is given only at sites where every carrier is on or beside the defect, so its mean needn't be the difference of the mean levels. A carrier counts as spread if under about half of it lies in a sphere of 15 atoms' volume. So small a cell can't hold a shallow, hydrogen-like state. A state with no unpaired electron is spin-restricted. Each method has its own state of each charge, which is the lowest that it found, except that one with a spread carrier has to be 0.7 eV lower to count, and one with a carrier trapped elsewhere 0.5 eV. Charges that weren't tried can be lower, as the film itself can trap further carriers. A bond is any contact within 0.45 Å of the covalent radii's sum that no third atom bridges at over 80°. Formation energies have the Fermi level at the method's own valence edge, and exchange atoms with H₂ molecules. They leave out what the glass itself gained, where undoing the defect shows a gain. An atom's spin or share is that in its Voronoi cell.", "charges_tried": ["+1", "0", "−1"], "site": "6 of 12", "place_angstrom": [4.42, 5.66, 0.94], "the_host_cells_atoms_by_number_of_bonds_in_r2scan": {"Al": {"4": 23, "5": 18, "6": 3}, "O": {"2": 2, "3": 60, "4": 4}}, "structure_before_relaxing_made_from_the_r2scan_host": {"lattice_angstrom": [[10.379, -0.126, -0.168], [-0.122, 10.994, 0.298], [-0.164, 0.294, 10.325]], "positions_angstrom": {"Al1": [9.37, 5.5, 9.98], "Al2": [4.65, 4.14, 8.92], "Al3": [6.24, 9.67, 0.53], "Al4": [5.31, 1.0, 8.33], "Al5": [2.15, 4.43, 6.67], "Al6": [9.16, 10.41, 7.39], "Al7": [10.15, 7.38, 1.06], "Al8": [6.72, 7.25, 6.27], "Al9": [5.57, 5.66, 3.26], "Al10": [0.75, 8.6, 6.04], "Al11": [1.83, 10.7, 7.97], "Al12": [3.55, 9.36, 9.43], "Al13": [1.16, 7.33, 8.89], "Al14": [2.05, 1.73, 5.33], "Al15": [7.47, 1.43, 6.8], "Al16": [10.28, 11.08, 3.56], "Al17": [8.65, 8.2, 3.78], "Al18": [3.04, 5.98, 4.01], "Al19": [3.95, 3.55, 1.84], "Al20": [4.0, 6.62, 7.93], "Al21": [2.92, 0.42, 2.65], "Al22": [7.67, 2.97, 0.29], "Al23": [0.22, 1.63, 0.87], "Al24": [8.01, 4.48, 5.14], "Al25": [8.55, 0.62, 9.44], "Al26": [1.61, 8.7, 3.57], "Al27": [1.1, 4.72, 2.21], "Al28": [7.91, 8.29, 9.04], "Al29": [9.87, 2.8, 3.22], "Al30": [7.86, 5.78, 2.03], "Al31": [0.35, 6.05, 4.68], "Al32": [4.38, 8.55, 2.34], "Al33": [7.7, 0.39, 2.15], "Al34": [0.78, 10.07, 10.88], "Al35": [10.03, 5.36, 7.37], "Al36": [4.69, 3.72, 5.64], "Al37": [6.99, 10.04, 4.84], "Al38": [2.98, 2.4, 10.17], "Al39": [3.97, 9.02, 6.15], "Al40": [5.11, 0.81, 4.88], "Al41": [5.52, 6.89, 0.17], "Al42": [7.06, 4.31, 7.69], "Al43": [6.58, 2.65, 3.2], "Al44": [0.52, 2.28, 8.1], "O45": [4.55, 5.19, 4.71], "O46": [7.18, 8.22, 4.81], "O47": [6.41, 8.48, 9.95], "O48": [0.77, 9.97, 4.61], "O49": [6.97, 5.53, 6.29], "O50": [1.69, 1.3, 7.05], "O51": [0.57, 3.09, 1.83], "O52": [8.92, 2.34, 10.09], "O53": [8.6, 4.95, 8.4], "O54": [5.81, 9.51, 2.21], "O55": [10.44, 4.52, 3.46], "O56": [5.61, 1.06, 6.58], "O57": [8.2, 3.13, 3.87], "O58": [7.76, 3.13, 6.46], "O59": [5.17, 9.98, 5.28], "O60": [2.89, 7.78, 8.69], "O61": [2.81, 4.63, 2.67], "O62": [3.76, 3.77, 0.11], "O63": [8.71, 7.18, 10.12], "O64": [7.9, 10.87, 6.22], "O65": [0.64, 3.85, 7.33], "O66": [8.39, 4.48, 0.94], "O67": [7.63, 10.67, 0.83], "O68": [3.2, 5.08, 7.87], "O69": [5.5, 3.97, 2.48], "O70": [1.29, 2.3, 9.73], "O71": [0.74, 8.18, -0.24], "O72": [4.92, 7.58, 6.72], "O73": [1.93, 5.6, 5.42], "O74": [5.42, 2.56, 4.56], "O75": [4.33, 7.06, 3.25], "O76": [9.32, 1.2, 2.35], "O77": [6.41, 3.8, 9.38], "O78": [3.05, 9.62, 2.83], "O79": [6.94, 1.99, 1.59], "O80": [3.31, 0.85, 4.36], "O81": [7.06, 1.18, 8.53], "O82": [4.19, 8.06, 0.6], "O83": [9.46, 1.14, 7.66], "O84": [2.98, 3.16, 5.77], "O85": [8.5, 10.0, 3.59], "O86": [2.47, 8.45, 5.41], "O87": [6.21, 6.28, 1.62], "O88": [0.34, 5.85, 1.19], "O89": [2.14, 10.47, 9.74], "O90": [10.05, 7.63, 4.68], "O91": [1.61, 6.89, 3.4], "O92": [10.93, 8.78, 1.91], "O93": [3.58, 1.74, 1.61], "O94": [5.32, 3.91, 7.24], "O95": [10.02, 11.2, 10.48], "O96": [4.12, 2.17, 8.88], "O97": [3.39, 10.0, 7.56], "O98": [0.5, 5.73, 9.14], "O99": [4.87, 10.58, 9.69], "O100": [1.16, 11.48, 2.37], "O101": [6.63, 0.63, 3.67], "O102": [5.1, 6.08, 9.18], "O103": [7.79, 7.94, 7.4], "O104": [0.53, 7.24, 7.24], "O105": [0.4, 9.88, 7.29], "O106": [7.31, 5.49, 3.72], "O107": [0.53, 1.77, 4.43], "O108": [8.49, 9.93, 8.92], "O109": [8.81, 7.24, 2.33], "O110": [9.52, 5.26, 5.68], "H111": [4.42, 5.66, 0.94]}}, "gap_in_hse06_ev": 5.28, "gap_in_r2scan_ev": 4.16, "levels": [{"charges": "+1/0", "above_valence_edge_in_hse06_ev": 5.3, "below_conduction_edge_in_hse06_ev": -0.03, "above_valence_edge_in_r2scan_ev": 4.26, "notes_on_hse06": ["Here it lies above the conduction edge, so charge 0 is at best metastable."]}, {"charges": "0/−1", "above_valence_edge_in_hse06_ev": 1.97, "below_conduction_edge_in_hse06_ev": 3.31, "above_valence_edge_in_r2scan_ev": 1.17}, {"charges": "+1/−1", "above_valence_edge_in_hse06_ev": 3.64, "below_conduction_edge_in_hse06_ev": 1.64, "above_valence_edge_in_r2scan_ev": 2.71}], "vertical_levels": [{"from_charge": "0", "to_charge": "−1", "above_valence_edge_in_hse06_ev": 5.1, "below_conduction_edge_in_hse06_ev": 0.17}], "u_by_charge_in_hse06_ev": {"0": -3.33}, "states_in_hse06": [{"charge": "+1", "unpaired_electrons": 0, "carriers": "on or beside the defect", "lowest_of_the_charges_tried_at_fermi_levels": "below 3.64 eV", "formation_energy_in_hse06_ev": -2.88, "formation_energy_in_r2scan_ev": -1.97, "correction_included_in_hse06_ev": 0.28, "bonds_of_the_added_H": "O at 0.97 Å", "unpaired_electrons_tried_in_either_method": [0], "starts": {"HSE06": 1, "r²SCAN": 21}, "largest_force_ev_per_angstrom": 0.023, "relaxed_positions_of_atoms_that_moved_over_0.15_angstrom": {"O98": [0.66, 5.72, 9.16], "H111": [1.51, 4.79, -0.95]}}, {"charge": "0", "unpaired_electrons": 1, "carriers": "on or beside the defect", "formation_energy_in_hse06_ev": 2.43, "formation_energy_in_r2scan_ev": 2.29, "bonds_of_the_added_H": "none", "atoms_with_most_spin": [{"atom": "H111", "spin": 0.85}], "unpaired_electrons_tried_in_either_method": [1], "starts": {"HSE06": 1, "r²SCAN": 23}, "largest_force_ev_per_angstrom": 0.015, "relaxed_positions_of_atoms_that_moved_over_0.15_angstrom": {"H111": [2.73, 6.03, 0.47]}}, {"charge": "−1", "unpaired_electrons": 0, "lowest_of_the_charges_tried_at_fermi_levels": "above 3.64 eV", "formation_energy_in_hse06_ev": 4.4, "formation_energy_in_r2scan_ev": 3.46, "correction_included_in_hse06_ev": 0.18, "bonds_of_the_added_H": "Al at 1.61, Al at 1.75 Å", "unpaired_electrons_tried_in_either_method": [0], "starts": {"HSE06": 1, "r²SCAN": 14}, "largest_force_ev_per_angstrom": 0.025, "relaxed_positions_of_atoms_that_moved_over_0.15_angstrom": {"Al9": [5.64, 5.83, 3.32], "Al19": [4.05, 4.46, 1.49], "Al38": [3.07, 2.23, 10.18], "Al43": [6.51, 2.83, 3.1], "O62": [3.79, 3.63, 0.03], "O69": [5.51, 4.2, 2.41], "O82": [4.21, 8.25, 0.62], "O87": [6.31, 6.52, 1.71], "O93": [3.71, 1.2, 1.33], "H111": [4.06, 5.95, 0.91]}}]}